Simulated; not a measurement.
{"property": "hyperfine couplings of a paramagnetic defect, as ESR and ENDOR would see them", "host": "4H-SiC", "formula": "SiC", "defect": "S on a site of C next to an interstitial O", "symbol": "S_C–O_i", "charge": 1, "spin_S": "1/2", "lies_on": "the quasi-cubic site of C", "method": "Every coupling is calculated by DFT, and not measured, in the plane-wave PAW program VASP 6.6.1 (a patched build), with the tensors as in Szász, Hornos, Marsman and Gali (Phys. Rev. B 88, 075202). Each is under its method's name: the screened hybrid HSE06; DD-PBE0, an unscreened hybrid with a share of 1/ε∞ = 0.151 of exact exchange (with ε∞ from r²SCAN in our DFT code); the meta-GGA r²SCAN; or the GGA PBEsol. With less exact exchange a trapped carrier tends to spread further. The cell has 160 sites, on r²SCAN's lattice from our DFT code, with the Γ point alone, a cutoff of 400 eV and the PAW files C, O, S_GW and Si_GW. The starting structure and the spin came from an earlier search over sites, shapes and spins, in r²SCAN and HSE06 in our DFT code. HSE06 relaxed it at that spin, aiming at forces under 0.05 eV/Å. Each method was then made self-consistent at that one structure and spin, from HSE06's orbitals. To show the one k-point's error, which is probably smaller in the hybrids, PBEsol was also run on a 2×2×2 Monkhorst–Pack mesh. The contact term includes VASP's perturbative term for the core's polarisation at C and O, which VASP finds with a GGA's potential in every method. It leaves out the frozen core's polarisation at S and Si. The calculation is scalar-relativistic, with no spin–orbit coupling, and so has no g shift and no orbital term. It has no vibrations either. Nuclear spins, moments and abundances are from EasySpin's table, after Stone (IAEA INDC(NDS)-0658 and 0650).", "lab_check": "For nuclei other than transition-metal guests' own, the method passed its check against 73 measured couplings of 45 centres: HSE06's median error in a coupling's size was 7%, with 65 within 30%. DD-PBE0's was 7%, r²SCAN's 10% and PBEsol's 19%. HSE06's median error in 16 measured quadrupole couplings' sizes was 8%, and 58 of 71 centres had the point group of their source's model. Signs weren't checked, and many of the measured values were read from abstracts or from others' tables. Another 8 measured centres have no finished calculation.", "known_error": "In tests in HSE06 on a few centres, the largest coupling of the atom with the most spin changed by up to 7% in a cell twice as large (5 centres, in SiC, AlN, Si₃N₄ and HfO₂), by up to 3% with a higher cutoff and finer grids (9 centres), and by under 1% when relaxed further (10). In the first two of those tests, weaker couplings changed by up to 11% and 6%. All of those were at the Γ point. For five more centres in smaller cells of InGaZnO₄, In₂O₃ and ZnO, three of them at a mean-value point, the higher cutoff and finer grids changed none by over 4%. In narrower gaps the spin reaches further, and the errors are larger: for Se⁺ in Si, in PBEsol, 512 sites on a mesh changed the nearest Si's coupling by about 20%, and a weaker one by over a factor of two. Each PAW file was tested on a few small radicals or free ions, against all-electron X2C in PySCF in the same functional, with the coupling's operator by our own code. Each isotope below has VASP's error in a for the worst test with s-like spin, and for the worst with pure p or d spin, whose a comes from polarisation alone, where there was such a test. Those errors are percentages of the all-electron HSE06 value, and a positive one lies on the side away from zero. With p or d spin, much of r²SCAN's and PBEsol's difference from HSE06 in a is this error in the core's treatment, so b and the atoms' spins compare the functionals more fairly. The field gradients weren't tested in that way. Quadrupole couplings of B, Zn, Ga, Ge and In may be somewhat off. Searching 61 defects again, with three times the random moves, found a lower state at 7 of their 183 stable charges (4%).", "definitions": "Couplings are for H = S·A·I, with the state's whole spin S, and include the sign of the isotope's magnetic moment. The isotropic part a is the contact term. The axial part b is half of the dipolar principal value of largest size, so an axial tensor has a + 2b along its axis and a − b across it. At g = 2, 28.0 MHz splits a line by 1 mT. Vzz is the electric field gradient's principal value of largest size, and η is |Vxx − Vyy|/|Vzz|. In the methods other than HSE06, b and Vzz are from the principal values whose axes lie nearest to HSE06's. An atom's spin is the net spin, in electrons, of all the space that is nearer to it than to any other atom, so a vacancy's is shared among its neighbours. The parts by angular momentum are those within its PAW sphere, which misses much of a diffuse orbital and can take in some of a neighbour's. Places are in Å from the defect's middle. They and the axes are in the Cartesian frame of the primitive cell below. A small v is a vacancy.", "notes": ["In the search this charge was never the lowest, at any Fermi level in the gap, so it would be seen only out of equilibrium, as after light or irradiation."], "structure_in_HSE06": {"in_words": "One O lies between the sites, with 3 Si at 1.67 to 1.78 Å and 1 C at 2.10 Å. One S lies on a 4-fold site of C, with 4 Si at 2.17 to 2.30 Å. Those two atoms are 3.98 Å apart. Of the host's other atoms, these have drawn apart: Si–C from 1.89 to 2.58 Å.", "atoms_as_element_x_y_z_spin": ["O 0.05 1.93 0.48 0.12", "S -0.05 -1.93 -0.48 0.00", "Si 1.66 2.32 0.29 0.03", "Si -0.03 0.25 0.25 0.01", "Si -1.60 2.51 0.15 -0.01", "C -0.33 3.65 -0.68 0.62", "Si -1.80 -2.99 0.24 0.00", "Si 1.71 -2.99 0.25 0.00", "Si -0.05 -1.97 -2.66 0.00", "C 1.66 0.59 -0.52 0.00", "C 1.61 2.47 2.16 0.00", "C -1.69 0.67 -0.52 0.00", "C -1.65 2.50 2.09 0.00", "Si -0.03 3.34 2.67 0.00"]}, "spin_on_all_atoms_by_element": {"HSE06": {"C": 0.78, "O": 0.12, "S": 0.0, "Si": 0.1}, "DD-PBE0": {"C": 0.77, "O": 0.12, "S": 0.0, "Si": 0.11}, "r²SCAN": {"C": 0.79, "O": 0.12, "S": 0.0, "Si": 0.09}, "PBEsol": {"C": 0.75, "O": 0.12, "S": 0.0, "Si": 0.13}, "PBEsol on the mesh": {"C": 0.74, "O": 0.12, "S": 0.0, "Si": 0.13}}, "isotopes": {"¹⁷O": {"I": "5/2", "γ/2π_MHz/T": -5.774, "Q_barn": -0.0256, "natural_abundance_percent": 0.038, "tests_on_radicals": {"with s-like spin": {"all_electron_a_in_HSE06_MHz": -275, "VASP's_error_percent": {"HSE06": 3, "r²SCAN": 15, "PBEsol": 6}}, "with pure p spin": {"all_electron_a_in_HSE06_MHz": -58.8, "VASP's_error_percent": {"HSE06": 5, "r²SCAN": 69, "PBEsol": 19}}, "VASP's_error_in_b_in_HSE06_percent": 2}}, "³³S": {"I": "3/2", "γ/2π_MHz/T": 3.272, "Q_barn": -0.0678, "natural_abundance_percent": 0.76, "tests_on_radicals": {"with s-like spin": {"all_electron_a_in_HSE06_MHz": 230, "VASP's_error_percent": {"HSE06": 1, "r²SCAN": -3, "PBEsol": 3}}, "with pure p spin": {"all_electron_a_in_HSE06_MHz": 34.3, "VASP's_error_percent": {"HSE06": -1, "r²SCAN": -18, "PBEsol": 18}}, "VASP's_error_in_b_in_HSE06_percent": 0}}, "¹³C": {"I": "1/2", "γ/2π_MHz/T": 10.708, "natural_abundance_percent": 1.07, "tests_on_radicals": {"with s-like spin": {"all_electron_a_in_HSE06_MHz": 288, "VASP's_error_percent": {"HSE06": 1, "r²SCAN": 9, "PBEsol": 5}}, "with pure p spin": {"all_electron_a_in_HSE06_MHz": 83.2, "VASP's_error_percent": {"HSE06": 5, "r²SCAN": 40, "PBEsol": 19}}, "VASP's_error_in_b_in_HSE06_percent": 3}}, "²⁹Si": {"I": "1/2", "γ/2π_MHz/T": -8.465, "natural_abundance_percent": 4.6832, "tests_on_radicals": {"with s-like spin": {"all_electron_a_in_HSE06_MHz": -416, "VASP's_error_percent": {"HSE06": 1, "r²SCAN": -5, "PBEsol": 2}}, "with pure p spin": {"all_electron_a_in_HSE06_MHz": -145, "VASP's_error_percent": {"HSE06": 3, "r²SCAN": -15, "PBEsol": 8}}, "VASP's_error_in_b_in_HSE06_percent": -1}}}, "about_the_shells": "No symmetry was imposed on the runs. The approximate point group has those of the crystal's operations that keep the nearby atoms within 0.07 Å (0.2 Å in a flexible network, if its bonds match), and the main spins and their couplings within 15%, in HSE06 or on a mesh if one was run. Spins and tensors are averaged over it, since the supercell and its k-point often have less symmetry than the defect. Where they split like nuclei by more than that, the group found is too low. A shell is the nuclei of one element that lie about as far from the defect's middle and whose principal values match within about 5% of the largest, by symmetry or by chance. Its values are their mean, and its place, neighbours and axis are those of one of them. Only the defect's own atoms, those with the most spin and the most strongly coupled are given, and none that lies nearly as close to the defect's image in the next cell. The values are for one frozen structure, whose spin can be gathered on fewer atoms than ESR finds. A real centre that hops or tunnels between like distortions shows their average, and one on another of the host's sites may differ.", "approximate_point_group": "C1", "shells": [{"nucleus": "¹⁷O", "count": 1, "role": "the defect's own", "place_Å": "0.05 1.93 0.48", "from_the_nearest_atom_with_the_most_spin_Å": 2.1, "neighbours": "3 Si at 1.67 to 1.78 Å", "spin_on_each_atom": {"HSE06": 0.118, "DD-PBE0": 0.118, "r²SCAN": 0.118, "PBEsol": 0.118, "PBEsol on the mesh": 0.123}, "spin_in_its_sphere_in_HSE06": {"s": 0.01, "p": 0.093}, "isotropic_a_MHz": {"HSE06": -88.8, "DD-PBE0": -83.6, "r²SCAN": -92.6, "PBEsol": -73.5, "PBEsol on the mesh": -79.5}, "core's_part_of_a_in_HSE06_MHz": 15.1, "axial_b_MHz": {"HSE06": -20.0, "DD-PBE0": -20.0, "r²SCAN": -20.0, "PBEsol": -19.6, "PBEsol on the mesh": -20.2}, "principal_values_in_HSE06_MHz": [-129, -69.0, -68.6], "axis_of_b_in_HSE06": "0.02 0.77 -0.64", "quadrupole_coupling_eQVzz/h_MHz": {"HSE06": 4.73, "DD-PBE0": 4.66, "r²SCAN": 4.68, "PBEsol": 4.41, "PBEsol on the mesh": 4.39}, "η_in_HSE06": 0.54}, {"nucleus": "³³S", "count": 1, "role": "the defect's own", "place_Å": "-0.05 -1.93 -0.48", "from_the_nearest_atom_with_the_most_spin_Å": 5.59, "neighbours": "4 Si at 2.17 to 2.30 Å", "spin_on_each_atom": {"HSE06": 0.001, "DD-PBE0": 0.001, "r²SCAN": 0.001, "PBEsol": 0.001, "PBEsol on the mesh": 0.001}, "spin_in_its_sphere_in_HSE06": {"p": 0.001}, "isotropic_a_MHz": {"HSE06": 0.56, "DD-PBE0": 0.61, "r²SCAN": 0.63, "PBEsol": 0.65, "PBEsol on the mesh": 1.6}, "axial_b_MHz": {"HSE06": 0.14, "DD-PBE0": 0.15, "r²SCAN": 0.14, "PBEsol": 0.18, "PBEsol on the mesh": 0.11}, "principal_values_in_HSE06_MHz": [0.84, 0.43, 0.42], "axis_of_b_in_HSE06": "0.22 0.90 0.38", "quadrupole_coupling_eQVzz/h_MHz": {"HSE06": 6.94, "DD-PBE0": 6.84, "r²SCAN": 6.59, "PBEsol": 6.52, "PBEsol on the mesh": 6.01}, "η_in_HSE06": 0.08}, {"nucleus": "¹³C", "count": 1, "role": "the one with the most spin in HSE06", "place_Å": "-0.33 3.65 -0.68", "neighbours": "3 Si at 1.80 to 1.90 Å", "spin_on_each_atom": {"HSE06": 0.615, "DD-PBE0": 0.595, "r²SCAN": 0.612, "PBEsol": 0.542, "PBEsol on the mesh": 0.538}, "spin_in_its_sphere_in_HSE06": {"s": 0.022, "p": 0.327}, "isotropic_a_MHz": {"HSE06": 74.8, "DD-PBE0": 67.8, "r²SCAN": 123, "PBEsol": 58.4, "PBEsol on the mesh": 58.2}, "core's_part_of_a_in_HSE06_MHz": -67.7, "axial_b_MHz": {"HSE06": 58.5, "DD-PBE0": 57.2, "r²SCAN": 60.2, "PBEsol": 51.6, "PBEsol on the mesh": 51.1}, "principal_values_in_HSE06_MHz": [192, 16.5, 16.0], "axis_of_b_in_HSE06": "-0.57 0.69 -0.44"}, {"nucleus": "¹³C", "count": 1, "place_Å": "-1.61 6.04 -0.47", "from_the_nearest_atom_with_the_most_spin_Å": 2.73, "neighbours": "4 Si at 1.86 to 1.90 Å", "spin_on_each_atom": {"HSE06": 0.054, "DD-PBE0": 0.056, "r²SCAN": 0.057, "PBEsol": 0.061, "PBEsol on the mesh": 0.059}, "spin_in_its_sphere_in_HSE06": {"s": 0.005, "p": 0.029}, "isotropic_a_MHz": {"HSE06": 31.2, "DD-PBE0": 30.0, "r²SCAN": 34.5, "PBEsol": 27.9, "PBEsol on the mesh": 29.3}, "core's_part_of_a_in_HSE06_MHz": -5.51, "axial_b_MHz": {"HSE06": 5.69, "DD-PBE0": 5.87, "r²SCAN": 6.05, "PBEsol": 6.28, "PBEsol on the mesh": 5.98}, "principal_values_in_HSE06_MHz": [42.6, 25.7, 25.4], "axis_of_b_in_HSE06": "-0.67 0.74 -0.01"}, {"nucleus": "²⁹Si", "count": 1, "place_Å": "-0.05 5.21 0.16", "from_the_nearest_atom_with_the_most_spin_Å": 1.8, "neighbours": "4 C at 1.80 to 1.89 Å", "spin_on_each_atom": {"HSE06": 0.02, "DD-PBE0": 0.022, "r²SCAN": 0.016, "PBEsol": 0.025, "PBEsol on the mesh": 0.025}, "spin_in_its_sphere_in_HSE06": {"s": -0.003, "p": -0.005, "d": 0.016}, "isotropic_a_MHz": {"HSE06": 29.7, "DD-PBE0": 26.7, "r²SCAN": 29.9, "PBEsol": 20.1, "PBEsol on the mesh": 20.3}, "axial_b_MHz": {"HSE06": -1.86, "DD-PBE0": -1.83, "r²SCAN": -1.78, "PBEsol": -1.69, "PBEsol on the mesh": -1.64}, "principal_values_in_HSE06_MHz": [32.5, 30.5, 26.0], "axis_of_b_in_HSE06": "0.10 0.55 0.83"}, {"nucleus": "²⁹Si", "count": 1, "place_Å": "-0.07 3.38 -2.45", "from_the_nearest_atom_with_the_most_spin_Å": 1.81, "neighbours": "4 C at 1.81 to 1.89 Å", "spin_on_each_atom": {"HSE06": 0.017, "DD-PBE0": 0.018, "r²SCAN": 0.013, "PBEsol": 0.021, "PBEsol on the mesh": 0.021}, "spin_in_its_sphere_in_HSE06": {"s": -0.003, "p": -0.007, "d": 0.014}, "isotropic_a_MHz": {"HSE06": 30.2, "DD-PBE0": 27.4, "r²SCAN": 30.8, "PBEsol": 21.3, "PBEsol on the mesh": 20.8}, "axial_b_MHz": {"HSE06": -1.19, "DD-PBE0": -1.16, "r²SCAN": -1.13, "PBEsol": -1.03, "PBEsol on the mesh": -1.01}, "principal_values_in_HSE06_MHz": [32.4, 30.4, 27.9]}, {"nucleus": "¹³C", "count": 1, "place_Å": "-1.62 4.25 -3.03", "from_the_nearest_atom_with_the_most_spin_Å": 2.75, "neighbours": "4 Si at 1.87 to 1.89 Å", "spin_on_each_atom": {"HSE06": 0.042, "DD-PBE0": 0.043, "r²SCAN": 0.043, "PBEsol": 0.047, "PBEsol on the mesh": 0.046}, "spin_in_its_sphere_in_HSE06": {"s": 0.004, "p": 0.022}, "isotropic_a_MHz": {"HSE06": 23.5, "DD-PBE0": 22.3, "r²SCAN": 25.7, "PBEsol": 20.0, "PBEsol on the mesh": 21.3}, "core's_part_of_a_in_HSE06_MHz": -4.17, "axial_b_MHz": {"HSE06": 4.45, "DD-PBE0": 4.57, "r²SCAN": 4.69, "PBEsol": 4.84, "PBEsol on the mesh": 4.75}, "principal_values_in_HSE06_MHz": [32.4, 19.2, 18.9], "axis_of_b_in_HSE06": "0.70 -0.27 0.66"}, {"nucleus": "²⁹Si", "count": 1, "place_Å": "-1.60 2.51 0.15", "from_the_nearest_atom_with_the_most_spin_Å": 1.9, "neighbours": "1 O at 1.78 Å and 4 C at 1.90 to 1.95 Å", "spin_on_each_atom": {"HSE06": -0.008, "DD-PBE0": -0.007, "r²SCAN": -0.009, "PBEsol": -0.005, "PBEsol on the mesh": -0.005}, "spin_in_its_sphere_in_HSE06": {"s": -0.002, "p": -0.005}, "isotropic_a_MHz": {"HSE06": 18.7, "DD-PBE0": 17.2, "r²SCAN": 17.0, "PBEsol": 15.9, "PBEsol on the mesh": 15.9}, "axial_b_MHz": {"HSE06": -0.56, "DD-PBE0": -0.58, "r²SCAN": -0.66, "PBEsol": -0.67, "PBEsol on the mesh": -0.66}, "principal_values_in_HSE06_MHz": [19.6, 18.9, 17.6], "axis_of_b_in_HSE06": "0.73 -0.56 0.40"}], "agreement_between_methods": {"about": "Each is against HSE06. The overlap is 1 − Σ|s − s′|/Σ(|s| + |s′|) over all atoms, and is 1 where their spins are the same. The counts and the mean are over the shells above that have a principal value of 5 MHz or more in HSE06, and the mean is of the changes' sizes, in the principal value whose axis lies nearest to that of HSE06's largest.", "DD-PBE0": {"overlap_of_the_atoms'_spins": 0.98, "shells_with_the_same_sign_of_a": "7 of 7", "same_strongest_shell": true, "mean_change_in_the_largest_principal_value_percent": 6}, "r²SCAN": {"overlap_of_the_atoms'_spins": 0.98, "shells_with_the_same_sign_of_a": "7 of 7", "same_strongest_shell": true, "mean_change_in_the_largest_principal_value_percent": 8}, "PBEsol": {"overlap_of_the_atoms'_spins": 0.93, "shells_with_the_same_sign_of_a": "7 of 7", "same_strongest_shell": true, "mean_change_in_the_largest_principal_value_percent": 17}}, "host_crystal": {"space_group": "P6_3mc", "primitive_cell_Å": ["3.0779 0.0000 0.0000", "-1.5390 2.6655 0.0000", "0.0000 0.0000 10.0772"], "supercell_matrix": [[0, 4, 0], [2, -1, -1], [-5, -2, 0]], "nearest_image_Å": 12.3}, "run_times": ["a rough start in PBEsol or PBEsol+U, an HSE06 relaxation, and the couplings in HSE06 and then in the three other methods, and in PBEsol on a mesh, in VASP (161 atoms): 2,844 s on 16 vCPUs (AMD EPYC)."]}